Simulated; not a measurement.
{"formula": "Mg4ZnO5", "space_group": "C2/m", "property": "point defect", "of": {"defect": "Zn on Mg's site", "site": ["Mg", "4i", 0.4016, 0, 0.602]}, "method": {"name": "HSE06 supercell at one k-point, with the atoms held where r²SCAN left them after a search in PBEsol, and corrected for its size", "program": "VASP 6.6.1, with our DFT code for the band gap and the permittivities, and pydefect 0.10.1 for the correction", "known_error": "This sort of defect wasn't checked systematically, but donors' levels deeper than 0.1 eV were 0.3 eV from measured ones on average, and anion vacancies' 0.5 eV."}, "notes": ["An electron that might trap itself beside it wasn't sought.", "The remaining notes are on the crystal's structure and ground state.", "The gap in r²SCAN is typically 20 to 30% too narrow, by our tests."], "caution": "Some of these results are doubtful; see the notes after them.", "values": {"stable_charges": null, "transition_levels": null}, "structure": {"cell": {"a": 9.89, "b": 2.984, "c": 7.304, "beta": 119.53}, "sites": [["Mg", "4i", 0.2017, 0, 0.7996], ["Mg", "4i", 0.4016, 0, 0.602], ["Zn", "2a", 0, 0, 0], ["O", "2c", 0, 0, 0.5], ["O", "4i", 0.2013, 0, 0.303], ["O", "4i", 0.3974, 0, 0.1022]], "relaxed_in": "r²SCAN", "starting_structure": "a calculated one from the Alexandria database"}, "ground_state": {"method": "r²SCAN", "program": "our DFT code", "energy_above_hull_meV_per_atom": 18, "magnetic_order": "none"}, "notes_on_the_results": {"notes": ["Charges from +2 to −2 were calculated, in a supercell of 100 atoms whose images lie 9.9 Å apart. There, at one mean-value k-point, away from Γ, VASP relaxed 17 defect structures with PBEsol, and then, with r²SCAN, the best at each charge that the defect held. A relaxation stops, often at its first step in the second functional, once it is predicted to gain under 4 meV more in the first or 8 meV in the second, and that gain is counted. One that runs out of steps may have up to 50 meV left. The size correction (after Kumagai and Oba) uses a static permittivity of 11.5 to 12.3 by axis. Of two sites it is on the one that is lowest at a charge of 0, by 0.01 eV in PBEsol. Its other charges were started only there, and on another site its levels may differ.", "VASP then ran HSE06 on two of the defect's structures and on the perfect cell, with the atoms held. Those are the states that were stable in r²SCAN or might become so, and the hybrid hasn't tested any other charge. The valence-band top is the perfect cell's highest level, moved by r²SCAN's step from its k-point to the true top, and the gap of 5.4 eV is HSE06's by our DFT code.", "Its levels in HSE06 aren't settled, since the study in r²SCAN, with self-interaction taken out, traps a hole on it, and the hybrid binds it less than that study does, and by under 0.6 eV if at all, on a structure from that study.", "Counting from the valence-band top, the study from r²SCAN's energies, in the same gap, has (+1/0) at 0.60 eV. That study's energy at a charge of +1 isn't plain r²SCAN's, whose self-interaction tends to spread a carrier. The trapped hole's energy is taken from its orbital, as calculated in the same structure without that carrier. Not all of that study's levels are settled.", "These further numbers aren't settled. By HSE06's own states, at +1 and 0, (+1/0) lies 0.07 eV inside the valence band, and the charge is 0 throughout the gap."]}, "run_times": {"this_property": ["Our DFT code, r²SCAN single point (10 atoms, 108 k-points): 5 s on 4 vCPUs (Intel Xeon 6975P-C).", "Our DFT code, HSE06 single point with band energies (10 atoms, 81 k-points, bands at 4 k-points): 25 s on 16 vCPUs (AMD EPYC).", "Our DFT code, r²SCAN single point with band energies (10 atoms, 225 k-points, bands at 4 k-points): 6 s on 4 vCPUs (AMD EPYC 9R45).", "Our DFT code, r²SCAN DFPT Γ-point phonons, permittivity and Born charges with their ground state (10 atoms, 108 k-points, further k-points of its own for the field's response): 68 s on 4 vCPUs (Intel Xeon Platinum 8488C).", "pydefect, finite-size charge corrections, 19 runs: 2 to 7 s each on 4 vCPUs, summing to 57 s.", "Its runs, timed or not, include those on the perfect crystal, and the semilocal search for the defect's structures."]}}